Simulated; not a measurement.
{"formula": "Ca(BF4)2", "space_group": "C2/m", "property": "Seebeck coefficient against doping and temperature", "of": {"carriers": "holes"}, "method": {"name": "Boltzmann equation at a constant relaxation time, on HSE06's bands with spin–orbit coupling, as our own script fitted them to its levels and r²SCAN's", "program": "The DFT code and BoltzTraP2 26.3.1", "known_error": "In our only tests with gaps over 1 eV in r²SCAN, on three oxides and TiCoSb, whose gaps reach 2.2 eV, it fell short of all 14 measured coefficients, typically by a third."}, "notes": ["BoltzTraP2 interpolated the bands from 137 k-points that symmetry leaves distinct, and misses further points near the edges by about 1 meV.", "Each mass is that of one parabolic band with as many holes and the same conductivity or Seebeck coefficient.", "The values without an axis are for grains of all orientations side by side. In so low a symmetry the axes are the conductivity's principal ones, which are found anew at each doping and temperature.", "While one sign of carrier conducts, the coefficient depends on how the relaxation time changes with energy, and not on its length. The second set of values has scattering in proportion to the density of states, which in doped crystals missed measurements by more, nearly always falling short, and sometimes had the wrong sign.", "Doping only moves the Fermi level in the static crystal's bands, which is crude at 10²¹ per cm³. Phonon drag and polarons are left out, and whether the crystal can be so doped or so heated isn't calculated.", "The remaining notes are on the crystal's structure and ground state.", "The gap of a halide in r²SCAN is typically 25 to 35% too narrow, by our tests."], "caution": "Some of these results are doubtful; see the notes after them.", "values": {"net_doping_per_cm3": [1e+18, 1e+19, 1e+20, 1e+21], "seebeck_coefficient_microvolt_per_K": {"300 K": [817, 619, 421, 225], "600 K": [879, 680, 482, 284], "900 K": [911, 713, 514, 316]}, "seebeck_coefficient_with_scattering_by_density_of_states_microvolt_per_K": {"300 K": [768, 570, 372, 181], "600 K": [853, 655, 457, 260], "900 K": [901, 703, 504, 307]}, "seebeck_coefficient_by_axis_microvolt_per_K": {"best conducting": {"300 K": [808, 609, 411, 214], "600 K": [867, 668, 470, 271], "900 K": [899, 700, 502, 303]}, "second": {"300 K": [831, 632, 434, 238], "600 K": [885, 686, 488, 289], "900 K": [913, 714, 516, 318]}, "third": {"300 K": [844, 645, 447, 252], "600 K": [914, 716, 518, 320], "900 K": [944, 746, 548, 349]}}, "conductivity_over_relaxation_time_1e18_per_ohm_m_s": {"300 K": [0.0017, 0.017, 0.17, 1.6], "600 K": [0.00096, 0.0096, 0.096, 0.92], "900 K": [0.00066, 0.0066, 0.066, 0.64]}, "conductivity_over_relaxation_time_by_axis_1e18_per_ohm_m_s": {"best conducting": {"300 K": [0.0034, 0.034, 0.33, 3.0], "600 K": [0.0017, 0.017, 0.17, 1.6], "900 K": [0.0011, 0.011, 0.11, 1.1]}, "second": {"300 K": [0.0012, 0.012, 0.12, 1.1], "600 K": [0.0007, 0.007, 0.07, 0.67], "900 K": [0.00049, 0.0049, 0.049, 0.48]}, "third": {"300 K": [0.00066, 0.0066, 0.066, 0.63], "600 K": [0.00047, 0.0047, 0.047, 0.46], "900 K": [0.00039, 0.0039, 0.039, 0.38]}}, "fermi_level_below_the_valence_band_top_eV": {"300 K": [-0.2, -0.14, -0.08, -0.01], "600 K": [-0.45, -0.33, -0.21, -0.09], "900 K": [-0.72, -0.54, -0.36, -0.18]}, "conductivity_mass_in_electron_masses": {"300 K": [16, 16, 16, 18], "600 K": [29, 29, 29, 31], "900 K": [42, 42, 43, 44]}, "seebeck_mass_in_electron_masses": {"300 K": [12, 12, 12, 12], "600 K": [9.9, 9.9, 9.9, 9.6], "900 K": [8.5, 8.5, 8.5, 8.3]}, "highest_power_factor_over_relaxation_time_1e10_W_per_m_K2_s": {"300 K": 8.0, "600 K": 7.4, "900 K": 6.4}, "doping_at_that_power_factor_per_cm3": {"300 K": 1e+21, "600 K": 1e+21, "900 K": 1e+21}, "seebeck_coefficient_at_that_power_factor_microvolt_per_K": {"300 K": 225, "600 K": 284, "900 K": 316}, "gap_of_these_bands_eV": 10.32}, "structure": {"cell": {"a": 9.663, "b": 5.585, "c": 5.239, "beta": 90.28}, "sites": [["Ca", "2a", 0, 0, 0], ["B", "4i", 0.3304, 0, 0.3261], ["F", "4i", 0.1886, 0, 0.2557], ["F", "4i", 0.3454, 0, 0.5837], ["F", "8j", 0.1079, 0.295, 0.7844]], "relaxed_in": "r²SCAN", "starting_structure": "a guess, made by putting other elements into another crystal's structure, and relaxing or resizing it with learned potentials"}, "ground_state": {"method": "r²SCAN", "program": "dft", "energy_above_hull_meV_per_atom": 37, "magnetic_order": "none"}, "notes_on_the_results": {"notes": ["The holes are so heavy that they may hop rather than move in bands, which the calculation assumes.", "The bands are r²SCAN's, corrected by a fit to HSE06's own levels at 59 k-points. Near the edges the fit misses a point that is left out of it by about 2 meV, on average.", "The bands have a gap of 10.32 eV, against a gap of 8.85 eV in r²SCAN with spin–orbit coupling.", "Within 0.3 eV of their top, the valence bands have maxima at the zone-boundary point k = (1, 0, 0) (one valley), at Γ (one valley, 0.07 eV lower), at the zone-boundary point k = (0.5, 0.5, −0.5) (one valley, 0.10 eV lower), at the zone-boundary point k = (0, 0, 0.5) (one valley, 0.17 eV lower) and further off at other points. Here k is in the reciprocal axes of the conventional cell. Valleys with a barrier of under 15 meV between them count as one.", "The highest power factor is sought among the dopings of 10¹⁷ to 10²¹ per cm³ that give the coefficient the carriers' own sign, and leave the Fermi level within 0.5 eV of the gap. At 300, 600 and 900 K it is still rising at one of those limits.", "The remaining notes are on the crystal's structure and ground state.", "The crystal's relaxation moved far from the starting structure.", "The crystal lies 37 meV per atom above another structure of this formula, in space group Pbca."]}, "run_times": {"this_property": ["r²SCAN+SOC single point with band energies, 5 runs (11 atoms, 64 k-points): from 8 s (bands at 5 k-points) to 22 s (bands at 13 k-points) on 16 vCPUs (Intel Xeon), summing to 74 s.", "Gaussian-process model of a hybrid's correction to the bands, 3 runs: 1 to 2 s each on 4 vCPUs (AMD EPYC), summing to 5 s.", "HSE06+SOC single point with band energies, 2 runs (11 atoms, 36 k-points, light settings): 44 s (bands at 20 k-points) and 2.1 min (bands at 26 k-points) on 16 vCPUs (Intel Xeon).", "BoltzTraP2, band interpolation and Boltzmann transport (11 atoms, 11 bands, 137 irreducible k-points): 10 s on 4 vCPUs (AMD EPYC).", "BoltzTraP2, band interpolation and search for valleys (11 atoms, 11 bands, 137 irreducible k-points): 4 s on 4 vCPUs (AMD EPYC).", "Together these used 67 vCPU-minutes."]}}